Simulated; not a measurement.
{"formula": "BaRuAsF", "space_group": "P4/nmm", "property": "relaxed structure and formation energy", "method": {"name": "r²SCAN", "program": "dft", "known_error": "On compounds other than oxides and halides in our tests, it missed measured formation enthalpies by 0.06 eV per atom and volumes by 1.6% on average. Its competing phases and elements may have used any of our builds. Put on one zero, their energies agreed within 0.13 meV per atom in nine of ten, but about one magnetic run in fifty ended in another state."}, "notes": ["A learned potential took the relaxation's first steps, and DFT finished it. No distortion of lower symmetry was looked for, except any that an order of spins or orbitals brings, so the crystal may be unstable against one.", "The hull is built from a list of measured and predicted phases of these elements, in the same method. Most of those were relaxed by a learned potential and then loosely by DFT, which in a few left the potential's cell as it was.", "In our tests the cohesive energies of 22 transition metals missed by 0.4 eV per atom on average, and a compound carries its elements' errors in proportion.", "The states at the Fermi level are averaged over about 0.1 eV.", "The formation energy is relative to bcc Ba, hcp Ru, black As (not its usual form) and F₂ molecules.", "Our list of phases has no other structure of this formula, so none was compared."], "values": {"formation_energy_eV_per_atom": -2.09, "energy_above_hull_meV_per_atom": 0, "cohesive_energy_eV_per_atom": 5.11, "band_gap_eV": 0.0, "states_at_fermi_level_per_eV_per_atom": 0.17, "unenhanced_sommerfeld_coefficient_mJ_per_K2_per_mol_of_atoms": 0.4, "density_g_per_cm3": 6.71, "volume_Å3_per_atom": 20.55, "magnetic_order": "none", "dimensions_of_bonding": 3, "is_polar": false, "nearest_neighbours_Å": {"Ru–As": 2.44, "Ba–F": 2.62}, "neighbours": {"Ba": "4 F at 2.62 Å and 4 As at 3.50 Å [BaF₄As₄ square antiprism]", "Ru": "4 As at 2.44 Å and 4 Ru at 2.97 Å [RuAs₄ tetrahedron, angles 105 to 119°]", "As": "4 Ru at 2.44 Å and 4 Ba at 3.50 Å", "F": "4 Ba at 2.62 Å"}, "shortest_distances_of_other_pairs_Å": {"Ba–Ru": 3.74}, "lowest_mixture_of_other_formulas": [{"formula": "BaRu2As2", "space_group": "I4/mmm", "share_of_atoms": 0.625, "formation_energy_eV_per_atom": -0.813, "structure_is_from": "the Materials Project"}, {"formula": "BaF2", "space_group": "Fm-3m", "share_of_atoms": 0.375, "formation_energy_eV_per_atom": -4.183, "structure_is_from": "the Materials Project"}], "energy_above_that_mixture_meV_per_atom": -13}, "structure": {"origin_choice": 2, "cell": {"a": 4.196, "c": 9.34}, "sites": [["Ba", "2c", 0.25, 0.25, 0.3313], ["Ru", "2a", 0.75, 0.25, 0], ["As", "2c", 0.25, 0.25, 0.8675], ["F", "2b", 0.75, 0.25, 0.5]], "relaxed_in": "r²SCAN", "before_relaxation": {"source": "a calculated one from the Alexandria database", "space_group": "P4/nmm", "origin_choice": 2, "cell": {"a": 4.24, "c": 9.417}, "sites": [["Ba", "2c", 0.25, 0.25, 0.33], ["Ru", "2a", 0.75, 0.25, 0], ["As", "2c", 0.25, 0.25, 0.867], ["F", "2b", 0.75, 0.25, 0.5]]}}, "notes_on_the_results": {"notes": ["Through its 4 As and 4 F, Ba shares faces with 4 Ba, edges with 4 Ba and 4 Ru, and corners with 4 Ba and 8 Ru. Through its 4 As, Ru shares edges with 4 Ba and 4 Ru, and corners with 8 Ba and 4 Ru (Ru–As–Ru 119°).", "The relaxed crystal is itself among the listed phases, one from Alexandria.", "No moments survive from a start with parallel spins.", "Its electrons could fill whole bands, but these overlap the next by at least 0.81 eV."]}, "run_times": {"relaxation_and_ground_state": ["The learned potential PET-MAD, first guess at the structure, which DFT may not use (8 atoms): 9 s on 4 vCPUs (Intel Xeon).", "r²SCAN single point, 4 runs (8 atoms): from 9 s (196 k-points, light settings) to 22 s (576 k-points) on 4 vCPUs (AMD EPYC), summing to 56 s.", "r²SCAN relaxation (8 atoms, 256 k-points, 5 steps): 21 s on 4 vCPUs (AMD EPYC).", "r²SCAN single point with band energies (8 atoms, 294 k-points, bands at 144 k-points): 26 s on 4 vCPUs (AMD EPYC).", "Together these used 7.5 vCPU-minutes."]}}